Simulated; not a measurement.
{"formula": "V2CuAu", "space_group": "P4mm", "property": "plasma frequency and Fermi velocity", "method": {"name": "r²SCAN", "program": "The DFT code and BoltzTraP2 26.3.1", "known_error": "In our tests on 28 metals, its plasma frequencies missed the measured ones by 13% in the median and were mostly too high, most of all in the magnets Fe and FeSn, at 1.7 and 2.6 times the measured."}, "notes": ["BoltzTraP2 interpolated the bands from 792 irreducible k-points. The sums over the Fermi surface are at 300 K, without spin–orbit coupling. The plasma frequency is Drude's, unscreened. All electrons are taken to have one mean free path λ, which isn't calculated. Correlations that make electrons heavier are left out.", "These are the figures of the magnetic order that is given, and can change much with that order.", "The remaining notes are on the crystal's structure and ground state.", "r²SCAN can give a metal moments that are too large, or that the real one lacks, and can choose the wrong order."], "structure": {"cell": {"a": 3.144, "c": 5.805}, "sites": [["V", "1a", 0, 0, 0], ["V", "1b", 0.5, 0.5, 0.2561], ["Cu", "1a", 0, 0, 0.4786], ["Au", "1b", 0.5, 0.5, 0.7366]], "relaxed_in": "r²SCAN", "starting_structure": "a calculated one from the Alexandria database"}, "values": {"plasma_frequency_eV": 1.58, "rms_fermi_velocity_1e5_m_per_s": 3.4, "resistivity_times_mean_free_path_1e-16_ohm_m2": 71.9, "lowest_plasma_frequency_eV": 1.35, "highest_plasma_frequency_eV": 1.68, "resistivity_times_mean_free_path_along_best_axis_1e-16_ohm_m2": 64.5, "resistivity_times_mean_free_path_along_worst_axis_1e-16_ohm_m2": 93.0, "spin_polarisation_of_current_percent": 4}, "ground_state": {"method": "r²SCAN", "program": "dft", "energy_above_hull_meV_per_atom": 77, "magnetic_order": "ferrimagnetic"}, "notes_on_the_results": {"notes": ["The plasma frequency is 1.68 eV in the ab plane and 1.35 along c, with a root mean square of 1.58.", "The resistivity times λ is 64.5 × 10⁻¹⁶ Ω m² in the ab plane and 93.0 along c, with a harmonic mean of 71.9.", "The mean plasma frequency is 1.14 eV for the spin of the positive moments and 1.10 eV for the spin of the negative moments, which add in squares. In these sums the two spins have 0.06 and 0.06 states per eV and atom, with root-mean-square velocities of 3.38 and 3.43 × 10⁵ m/s. With one relaxation time, the current's spin polarisation is 4%, in favour of the spin of the positive moments.", "The remaining notes are on the crystal's structure and ground state.", "Spin–orbit coupling takes the ground state's density of states at the Fermi level from 0.15 to 0.21 per eV per atom."]}, "run_times": {"this_property": ["r²SCAN single point with band energies (4 atoms, 3,600 k-points, bands at 126 k-points, spin-polarised): 26 s on 4 vCPUs (AMD EPYC).", "r²SCAN single point with band energies, 4 runs (4 atoms, 3,600 k-points, spin-polarised): from 15 s (bands at 324 k-points) to 20 s (bands at 320 k-points) on 16 vCPUs (AMD EPYC), summing to 70 s.", "BoltzTraP2, band interpolation and Boltzmann transport, 3 runs (4 atoms, 8 bands): from 6 s (126 irreducible k-points) to 9 s (792 irreducible k-points) on 4 vCPUs (Intel Xeon), summing to 22 s.", "Together these used 22 vCPU-minutes."]}}